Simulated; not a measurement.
{"formula": "C16H10ClN3O2Zn", "space_group": "P2_1/m", "property": "refractive index and optical absorption", "method": {"name": "r²SCAN+rVV10 by independent particles, moved to HSE06's gap, without excitons, local fields, phonons or spin–orbit coupling", "program": "dft", "known_error": "In our tests on 54 crystals with direct gaps over 1.2 eV, it missed the refractive index measured below the gap by 3% on average, while Abbe numbers were about a quarter too high, and absorption near the edge was often only half the measured."}, "notes": ["Local fields would lower the index and the absorption most for light polarised perpendicular to its chains.", "The onsets share the error of HSE06's gap. In our tests on 150 semiconductors to which it gave 1 to 4 eV, HSE06 missed the measured gap by 0.3 eV on average, and was up to about 1 eV too narrow in ionic ones.", "Coordinates of k are in the reciprocal axes of the conventional cell.", "The remaining notes are on the crystal's structure and ground state.", "The gap in r²SCAN+rVV10 is typically 20 to 30% too narrow, by our tests."], "structure": {"cell": {"a": 6.27, "b": 13.008, "c": 8.235, "beta": 102.86}, "sites": [["Zn", "2e", 0.2099, 0.25, 0.2537], ["C", "2e", 0.4534, 0.25, 0.0459], ["C", "2e", 0.6283, 0.25, 0.9487], ["C", "4f", 0.0173, 0.567, 0.2294], ["C", "4f", 0.1099, 0.029, 0.2172], ["C", "4f", 0.1167, 0.6612, 0.1786], ["C", "4f", 0.1491, 0.6106, 0.6701], ["C", "4f", 0.1708, 0.0717, 0.7062], ["C", "4f", 0.2535, 0.5183, 0.6557], ["C", "4f", 0.2865, 0.6579, 0.0939], ["O", "4f", 0.384, 0.1657, 0.0888], ["N", "2e", 0.9656, 0.25, 0.7812], ["N", "4f", 0.029, 0.1167, 0.2655], ["H", "4f", 0.2118, 0.6806, 0.6279], ["H", "4f", 0.2469, 0.1451, 0.6937], ["H", "4f", 0.2543, 0.0383, 0.1678], ["H", "4f", 0.3513, 0.5865, 0.0576], ["H", "4f", 0.398, 0.5186, 0.6041], ["Cl", "2e", 0.4614, 0.25, 0.4959]], "relaxed_in": "r²SCAN+rVV10", "starting_structure": "a measured one from the Crystallography Open Database"}, "values": {"refractive_index_at_long_wavelengths": 1.91, "electronic_permittivity": 3.65, "refractive_index_at_589_nm": 1.99, "refractive_index_at_589_nm_by_polarisation": {"at 41° from c": 1.59, "at 28° from a": 2.11, "along b": 2.22}, "birefringence_at_long_wavelengths": 0.526, "birefringence_at_589_nm": 0.628, "abbe_number": 14, "onset_of_direct_absorption_at_1_per_μm_eV": 3.51, "onset_above_band_gap_eV": 0.15, "onset_of_direct_absorption_at_10_per_μm_eV": 3.59, "direct_absorption_at_589_nm_per_μm": 0, "efficiency_of_an_ideal_solar_cell_0.5_μm_thick_by_direct_absorption_percent": 1.2}, "ground_state": {"method": "r²SCAN+rVV10", "program": "dft", "energy_above_hull_meV_per_atom": 216, "magnetic_order": "none"}, "notes_on_the_results": {"notes": ["Every transition is moved up by 0.69 eV, which makes the least direct gap 3.51 eV, as in HSE06. The band gap in HSE06 is 3.37 eV, and without phonons nothing is absorbed between the two.", "The transition across r²SCAN+rVV10's least direct gap, at a point near k = (0.5, 0, −0.3), is weak: its Kane energy 2|p|²/m is 0.47 eV, as a mean over polarisations. The first transition at that point whose mean Kane energy is 1 eV or more lies 0.55 eV higher. But absorption is strong just above that gap, so the transition across the least direct gap doesn't describe the edge.", "Some polarisation reaches 1 per μm at 3.51 eV, and at 3.87 eV all of them do, a spread of 0.36 eV. The first polarisation lies along b and the last at 48° from c, 90° apart.", "Up to 11 eV, the mean ε₂, smoothed by 0.1 eV, has peaks of 2.7 at 4.0 eV, 3.9 at 5.2 eV, 3.7 at 5.8 eV and 1.7 at 8.5 eV.", "The remaining notes are on the crystal's structure and ground state.", "Its volume ends 5% smaller than in the measured structure from which it began. The calculation leaves out thermal and zero-point expansion."]}, "run_times": {"this_property": ["HSE06 single point with band energies (66 atoms, 20 k-points, bands at 7 k-points): 39 s on 32 vCPUs (AMD EPYC).", "r²SCAN+rVV10 single point with independent-particle optics (66 atoms, 36 k-points, 18-point k-mesh for the optics, 279 bands, k·p interpolation between the k-points): 69 s on 16 vCPUs (AMD EPYC).", "r²SCAN+rVV10 single point with independent-particle optics (66 atoms, 36 k-points, 1 k-point for the optics, 92 empty bands): 38 s on 16 vCPUs (AMD EPYC).", "Together these used 49 vCPU-minutes."]}}